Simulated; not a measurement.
{"formula": "Sc2AuZn", "space_group": "P4/mmm", "property": "optical response and colour of a metal", "method": {"name": "r²SCAN", "program": "dft", "known_error": "In our tests on 21 metals, its reflectance near 633 nm missed the measured one by 4 percentage points in the median, but by 19 to 28 in copper, TiN and AuAl₂, and in an earlier test by 38 in VN."}, "notes": ["The spectrum is that of independent particles, without local fields or spin–orbit coupling. The free electrons' damping isn't calculated, but taken as 0.1 eV. The transitions between bands are smeared by 0.1 eV, and their lifetimes, which would smooth peaks and dips, are left out.", "A reflectance is a flat surface's at normal incidence, and the colour is that of its mirror reflection in daylight. They and ε are means over polarisations. The film is free-standing and has that mean ε, and the sunlight is AM1.5G. The sphere is far smaller than the wavelength, and a value for a range is a mean over photon energy.", "r²SCAN puts the filled d bands of Au too high, so any transitions from them begin too low, in a true metal by some tenths of an eV.", "The lowest plasmon is taken as the first energy at which ε₁ rises through zero with an ε₂ under 2, or under 5 if that zero is sharp. The strongest peak of energy loss can lie far higher. Over 8 eV ε₁ often grazes zero, so the plasmon can be many eV wide, and another zero could have counted. Its energy hasn't been tested against measurement."], "caution": "The crystal's structure or ground state is in some doubt; see the notes after the results.", "values": {"unscreened_plasma_energy_of_free_electrons_eV": 3.66, "least_unscreened_plasma_energy_over_polarisations_eV": 2.88, "polarisation_of_plasmon_and_onset": "along c", "lowest_plasmon_eV": 12.82, "interband_onset_eV": null, "reflectance_percent": {"450 nm": 37, "550 nm": 44, "633 nm": 45, "650 nm": 46}, "permittivity_at_633_nm": {"ε1": -0.55, "ε2": 11}, "interband_ε2": {"0.5 eV": 115, "0.75 eV": 52, "1 eV": 22, "1.25 eV": 14, "1.5 eV": 13, "2 eV": 11, "3 eV": 9.2, "5 eV": 7.2}, "plasmonic_quality_−ε1/ε2_at_633_nm": 0.05, "colour_CIELAB": {"L*": 72, "a*": -1, "b*": 7, "C*": 7}, "sunlight_absorbed_by_an_opaque_piece_percent": 45, "daylight_through_a_10_nm_film_percent": 38, "width_of_hyperbolic_range_eV": 0.0, "absorption_of_a_small_sphere_in_water_um2_per_um3": {"400 to 700 nm": 21, "700 to 1350 nm": 8.7}, "mean_interband_ε2_from_800_to_2500_nm": 37}, "structure": {"cell": {"a": 4.728, "c": 3.377}, "sites": [["Sc", "2e", 0, 0.5, 0.5], ["Au", "1a", 0, 0, 0], ["Zn", "1c", 0.5, 0.5, 0]], "relaxed_in": "r²SCAN", "starting_structure": "a calculated one from the Open Quantum Materials Database"}, "ground_state": {"method": "r²SCAN", "program": "dft", "energy_above_hull_meV_per_atom": 0, "magnetic_order": "none"}, "notes_on_the_results": {"notes": ["The free electrons' plasma energy is 3.66 eV (2.9 across c and 4.9 along c). The plasmon is given for light polarised along c, where the crystal conducts best. That polarisation's ε₁ first rises through zero at 1.86 eV, but with an ε₂ of 9.1 that is too damped to count as a plasmon. The lowest zero that is sharp, or has little loss, is the plasmon at 12.82 eV.", "Up to 8 eV, the mean ε₂ of the transitions between bands has local peaks of 117 at 0.5 eV and 11 at 6.0 eV. For light polarised along c, the ε₂ of the transitions between bands is already over 1 at 0.3 eV, the lowest energy that is looked at, so no onset is given. A clear window, in which it stays under 1 just above the plasmon, is looked for only where the plasmon lies under 5 eV.", "At 633 nm, by axis, ε is −1.7 + 12i across c and 1.7 + 9.3i along c. Depending on the polarisation, it reflects 49% across c and 38% along c, a contrast of 11 points.", "The absorption of a small sphere of it in water has no strong, clear peak between 0.5 and 5 eV, but rises to 57 μm² per μm³ by 5 eV. The sphere's plasmon needs ε₁ near −3.5 and a small ε₂.", "From 1.86 eV to 2.52 eV, ε₁ is negative for one polarisation and positive for another, and that is the widest of several such stretches. But to count as hyperbolic it has to be larger in size than ε₂ in both, and no such range is 0.05 eV wide. Within that stretch it comes nearest at 1.94 eV, where ε is −1.9 + 13i across c and 1.4 + 9.2i along c.", "The remaining notes are on the crystal's structure and ground state.", "Learned potentials relaxed some other structures of this formula and put them higher, and DFT didn't calculate them, so one may still be lower."]}, "run_times": {"this_property": ["r²SCAN single point with independent-particle optics (4 atoms, 784 k-points, 33 empty bands, k·p interpolation between the k-points): 4.8 min on 4 vCPUs (AMD EPYC)."]}}